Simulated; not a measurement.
{"formula": "Li4CuWO6", "space_group": "C2", "property": "relaxed structure and formation energy", "method": {"name": "r²SCAN", "program": "dft", "known_error": "On oxides and halides in our tests, it missed measured formation enthalpies by 0.07 eV per atom and volumes by 1% on average. Its competing phases and elements may have used any of our builds. Put on one zero, their energies agreed within 0.13 meV per atom in nine of ten, but about one magnetic run in fifty ended in another state."}, "notes": ["A learned potential took the relaxation's first steps, and DFT finished it. No distortion of lower symmetry was looked for, except any that an order of spins or orbitals brings, so the crystal may be unstable against one.", "The values with spin–orbit coupling rest on a further run, with no atom moved and the spins started along c. All the others leave it out.", "The hull is built from a list of measured and predicted phases of these elements, in the same method. Most of those were relaxed by a learned potential and then loosely by DFT, which in a few left the potential's cell as it was.", "In our tests the cohesive energies of 22 transition metals missed by 0.4 eV per atom on average, and a compound carries its elements' errors in proportion.", "A label such as Li1 counts that element's sites, in the structure's order.", "The formation energy is relative to bcc Li, fcc Cu, bcc W and O₂ molecules.", "Our list of phases has no other structure of this formula, so none was compared.", "Its gap is called direct or indirect in the zone of the magnetic cell, which is twice as large as the crystal's primitive cell and folds its bands.", "r²SCAN can choose the wrong magnetic order, or give one to a crystal that really has none."], "caution": "Some of these results are doubtful; see the notes after them.", "values": {"formation_energy_eV_per_atom": -2.056, "energy_above_hull_meV_per_atom": 68, "cohesive_energy_eV_per_atom": 4.99, "band_gap_eV": 1.01, "gap_is_direct": false, "least_direct_gap_eV": 1.04, "density_g_per_cm3": 5.7, "volume_Å3_per_atom": 9.01, "magnetic_order": "antiferromagnetic", "kind_of_order_is_decided_in_this_method": false, "net_moment_μB_per_formula_unit": 0.0, "formation_energy_with_spin_orbit_eV_per_atom": -2.051, "band_gap_with_spin_orbit_eV": 1.01, "dimensions_of_bonding": 3, "is_polar": true, "nearest_neighbours_Å": {"W–O": 1.9, "Cu–O": 1.95, "Li–O": 2.03}, "neighbours": {"Li1, Li3 and Li4": "6 O at 2.03 to 2.23 Å [LiO₆ octahedron, angles 81 to 99°]", "Li2": "6 O (2 at 2.13, 2 at 2.14 and 2 at 2.20 Å) [LiO₆ octahedron, angles 80 to 96°]", "Cu": "6 O (2 at 1.95, 2 at 2.11 and 2 at 2.19 Å) [CuO₆ octahedron, uneven bonds, angles 80 to 95°]", "W": "6 O (4 at 1.90 and 2 at 2.00 Å) [WO₆ octahedron, angles 87 to 95°]", "O1 and O2": "1 W at 1.90 Å, 1 Cu at 2.11 to 2.19 Å and 4 Li at 2.03 to 2.20 Å", "O3": "1 Cu at 1.95 Å, 1 W at 2.00 Å and 4 Li at 2.07 to 2.23 Å"}, "shortest_distances_of_other_pairs_Å": {"Li–Li": 2.85, "Li–Cu": 2.9, "Li–W": 2.92, "Cu–W": 2.94}, "lowest_mixture_of_other_formulas": [{"formula": "Li4WO5", "space_group": "P-1", "share_of_atoms": 0.833, "formation_energy_eV_per_atom": -2.394, "structure_is_by_analogy": true}, {"formula": "CuO", "space_group": "C2/c", "share_of_atoms": 0.167, "formation_energy_eV_per_atom": -0.771, "structure_is_from": "the Materials Project"}], "energy_above_that_mixture_meV_per_atom": 68}, "structure": {"cell": {"a": 5.031, "b": 8.979, "c": 5.026, "beta": 107.72}, "sites": [["Li", "2a", 0, 0, 0], ["Li", "2a", 0, 0.3247, 0], ["Li", "2a", 0, 0.6747, 0], ["Li", "2b", 0, 0.1756, 0.5], ["Cu", "2b", 0, 0.8397, 0.5], ["W", "2b", 0, 0.5102, 0.5], ["O", "4c", 0.2258, 0.5008, 0.2593], ["O", "4c", 0.236, 0.6526, 0.738], ["O", "4c", 0.2417, 0.3482, 0.7214]], "relaxed_in": "r²SCAN", "before_relaxation": {"source": "a calculated one from the Open Quantum Materials Database", "space_group": "C2", "cell": {"a": 5.029, "b": 8.856, "c": 5.039, "beta": 108.48}, "sites": [["Li", "2a", 0, 0, 0], ["Li", "2a", 0, 0.3217, 0], ["Li", "2a", 0, 0.6771, 0], ["Li", "2b", 0, 0.1709, 0.5], ["Cu", "2b", 0, 0.8377, 0.5], ["W", "2b", 0, 0.5079, 0.5], ["O", "4c", 0.227, 0.5009, 0.2578], ["O", "4c", 0.2408, 0.6544, 0.7415], ["O", "4c", 0.2447, 0.3448, 0.7256]]}}, "notes_on_the_results": {"notes": ["Through their 6 O, Li1 to Li3 each share edges with 8 Li, 2 Cu and 2 W, and corners with 2 Li (Li–O–Li 168 to 173°), 2 Cu and 2 W. Through its 6 O, Li4 shares edges with 6 Li, 3 Cu and 3 W, and corners with 6 Li (Li–O–Li 168 to 173°). Through its 6 O, Cu shares edges with 9 Li and 3 W, and corners with 6 Li. Through its 6 O, W shares edges with 9 Li and 3 Cu, and corners with 6 Li.", "The magnetic order is undecided, since the lowest states are too close to rank with confidence.", "The gap depends on the order: in r²SCAN and on the same k-points, another state, with a net moment of 1.0 μB per formula unit, has a gap that is 0.15 eV narrower.", "Without a U, the gap in r²SCAN of a compound with moments on an open d shell can be several times too narrow."]}, "run_times": {"relaxation_and_ground_state": ["The learned potential PET-MAD, first guess at the structure, which DFT may not use (12 atoms): 12 s on 4 vCPUs (AMD EPYC).", "r²SCAN single point, 8 runs (12 atoms): from 9 s (5×5×5 k-mesh, light settings) to 31 s (180 k-points, spin-polarised, light settings) on 4 vCPUs (Intel Xeon), summing to 2.9 min.", "r²SCAN single point, 9 runs (spin-polarised): from 10 s (24 atoms, 60 k-points, light settings) to 25 s (24 atoms, 225 k-points) on 16 vCPUs (Intel Xeon), summing to 2.5 min.", "r²SCAN relaxation (12 atoms, 192 k-points, spin-polarised, 8 steps): 18 s on 16 vCPUs (Intel Xeon).", "r²SCAN single point with band energies, 4 runs (24 atoms, spin-polarised): from 15 s (30 k-points, bands at 12 k-points) to 1.8 min (225 k-points, bands at 38 k-points) on 16 vCPUs (Intel Xeon), summing to 3.3 min.", "r²SCAN+SOC single point with band energies (24 atoms, 30 k-points, bands at 12 k-points): 13 s on 16 vCPUs (AMD EPYC).", "Together these used 1.9 vCPU-hours."]}}